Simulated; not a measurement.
{"formula": "KLiMoCl6", "space_group": "Cc", "property": "magnetic ordering temperature, exchange couplings and magnons", "method": {"name": "r²SCAN+U+rVV10 (U = 2.7 eV on Mo) fit to collinear orders' energies, with a classical Monte Carlo", "program": "The DFT code and UppASD 6.0.2", "known_error": "On oxides and fluorides with a U it was mostly too low, and came within a quarter of the measured ordering temperature for 7 of 9 in our first test but only 1 of 11 in a second, where it gave 0.1 to 2 times the measured one, and it was far too high for a ferromagnetic iodide."}, "notes": ["These values belong to the calculated collinear order, which may well not be the real one, and another order would have others.", "The couplings are from the energies of collinear orders, with the relaxed crystal held. 14 runs were made, in cells of up to 36 atoms. The k-meshes have 12 to 24 points.", "The Curie–Weiss temperature is much rougher than an ordering temperature, and can have the wrong sign where couplings compete.", "A coupling's neighbours are the number of such pairs that an atom of its first site has, on average.", "With the same couplings, quantum spins S would have mean-field and Curie–Weiss temperatures (S + 1)/S times as large as these classical ones.", "With a U the couplings and magnons may still be too strong. Classical spins order too low, which can hide that in the temperature.", "The remaining notes are on the crystal's structure and ground state.", "r²SCAN+U+rVV10 can choose the wrong magnetic order, or give one to a crystal that really has none.", "With a U, an order of the d orbitals can distort a crystal far more than it really does."], "caution": "The crystal's structure or ground state is in some doubt; see the notes after the results.", "structure": {"cell": {"a": 6.374, "b": 11.173, "c": 13.4, "beta": 90.65}, "sites": [["K", "4a", 0, 0.0018, 0], ["Li", "4a", 0.0097, 0.3383, 0.7495], ["Mo", "4a", 0.4988, 0.1668, 0.7497], ["Cl", "4a", 0.1338, 0.4929, 0.1448], ["Cl", "4a", 0.1742, 0.1878, 0.1476], ["Cl", "4a", 0.199, 0.1827, 0.6449], ["Cl", "4a", 0.3101, 0.3176, 0.3519], ["Cl", "4a", 0.3293, 0.3151, 0.8544], ["Cl", "4a", 0.3734, 0.012, 0.8536]], "relaxed_in": "r²SCAN+U+rVV10 (U = 2.7 eV on Mo)", "starting_structure": "a calculated one from the Alexandria database"}, "values": {"curie_temperature_K": 4.9, "mean_field_temperature_K": 8.6, "curie_weiss_temperature_K": 8.6, "model_keeps_the_order": true, "magnon_bandwidth_meV": 4.9, "spin_wave_stiffness_meV_Å2": 9.3, "exchange_stiffness_pJ_per_m": 0.03, "mean_spins_with_what_they_induce_μB": {"Mo": 2.0}, "chief_couplings": [{"pair": "Mo–Mo", "distance_Å": 6.37, "neighbours": 2, "J_meV": 0.63}, {"pair": "Mo–Mo", "distance_Å": 6.43, "neighbours": 2, "J_meV": 0.57}, {"pair": "Mo–Mo", "distance_Å": 6.43, "neighbours": 2, "J_meV": -0.12}, {"pair": "Mo–Mo", "distance_Å": 7.62, "neighbours": 2, "J_meV": 0.02}, {"pair": "Mo–Mo", "distance_Å": 7.67, "neighbours": 2, "J_meV": 0.05}, {"pair": "Mo–Mo", "distance_Å": 7.67, "neighbours": 2, "J_meV": -0.02}]}, "ground_state": {"method": "r²SCAN+U+rVV10", "program": "dft", "energy_above_hull_meV_per_atom": 35, "magnetic_order": "ferromagnetic", "kind_of_order_is_decided_in_this_method": false}, "notes_on_the_results": {"notes": ["They are fitted to E = −Σ J e·e over pairs of unit vectors, so a positive J favours parallel spins. There are 6 couplings, out to 7.7 Å, which take in those of longer bonds. The fit misses the energies by 0.01 meV per spin, where those energies span 1.8 meV per spin.", "All of one atom's couplings add up to: Mo +2.23 meV.", "In the model this order is stable against every small turn, so no spiral, canting or other order lies lower.", "The magnons are from linear spin-wave theory without anisotropy. Their stiffness is the geometric mean of three principal values that run from 2.0 to 30 meV Å².", "The remaining notes are on the crystal's structure and ground state.", "The crystal's relaxation began in space group P-31c with 18 atoms in the primitive cell, and didn't keep that symmetry.", "The magnetic order is undecided, since the lowest states are too close to rank with confidence.", "The gap depends on the order: in r²SCAN+U+rVV10 and on the same k-points, another state, with opposed spins and no net moment, has a gap that is 0.06 eV wider.", "The gap in r²SCAN+U+rVV10 may be too narrow, but a U on Mo or W can also open a gap in a crystal that is really a metal."]}, "run_times": {"this_property": ["r²SCAN+U+rVV10 single point, 14 runs (spin-polarised): from 17 s (18 atoms, 24 k-points) to 61 s (36 atoms, 12 k-points) on 16 vCPUs, summing to 8.5 min.", "UppASD, classical Heisenberg Monte Carlo temperature scan with the model's ground state and spin waves (2 spins and 12 couplings per cell, supercells of some thousands of spins): 33 s on 16 vCPUs (AMD EPYC).", "Together these used 2.4 vCPU-hours."]}}